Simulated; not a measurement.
{"formula": "BaEu2Si3O10", "space_group": "P2_1/m", "property": "effective masses", "method": {"name": "r²SCAN without spin–orbit coupling or phonons, as the bare bands' conductivity masses, averaged over each edge's carriers at 300 K", "program": "The DFT code and BoltzTraP2 26.3.1"}, "notes": ["A carrier's mass is the harmonic mean over directions.", "The distance to the next band is the least at one k-point, among the states within 0.1 eV of the edge.", "A density-of-states mass is that of one band with both spins which would hold as many carriers.", "Spin–orbit coupling on its heavy atoms can change the masses markedly.", "The moments are held in their order, which a real crystal may have lost at 300 K. Another order, even of nearly the same energy, can halve or double a heavy mass.", "Values are capped at 50 mₑ. A heavier mass is only rough, and the interpolation's noise can make it far too light.", "Coordinates of k are in the reciprocal axes of the conventional cell.", "The remaining notes are on the crystal's structure and ground state.", "r²SCAN puts Eu's filled 4f levels too high, which narrows the gap of a compound of divalent Eu or closes it, and its volume can be 5% too small. It also binds trivalent Eu too weakly, by about 0.6 eV for each Eu atom beyond its usual error, in our test against measurement.", "Beside the open 4f shell of trivalent Ce, Eu or Yb, the gap in r²SCAN usually opens at the 4f levels, and was 4 to 8 times too narrow in our tests on five oxides.", "r²SCAN can choose the wrong magnetic order, or give one to a crystal that really has none."], "caution": "Some of these results are doubtful; see the notes after them.", "values": {"electron_mass_mₑ": 38, "electron_masses_by_direction_mₑ": {"along b": 23, "at 5° from c": 38, "at 5° from the normal to the bc plane": "over 50"}, "electron_density_of_states_mass_mₑ": 12, "effective_density_of_conduction_states_at_300_K_per_cm3": 9.9e+20, "conduction_bottom_at": "zone-boundary point k = (0, 0, 0.5)", "distance_to_the_next_conduction_band_of_its_spin_eV": 0.0, "distance_to_the_conduction_bottom_of_the_other_spin_eV": 3.77, "hole_mass_mₑ": 12, "hole_masses_by_direction_mₑ": {"along b": 8.2, "at 8° from c": 11, "at 8° from the normal to the bc plane": 24}, "hole_density_of_states_mass_mₑ": 8.8, "effective_density_of_valence_states_at_300_K_per_cm3": 6.5e+20, "valence_top_at": "Γ", "distance_to_the_next_valence_band_of_its_spin_eV": 0.0, "distance_to_the_valence_top_of_the_other_spin_eV": 0.47}, "structure": {"cell": {"a": 5.51, "b": 12.16, "c": 6.94, "beta": 106.08}, "sites": [["Ba", "2e", 0.2336, 0.25, 0.4886], ["Eu", "4f", 0.1667, 0.5963, 0.1849], ["Si", "2e", 0.4109, 0.25, 0.0159], ["Si", "4f", 0.3051, 0.5637, 0.7108], ["O", "2e", 0.1238, 0.25, 0.8738], ["O", "2e", 0.6146, 0.25, 0.8877], ["O", "4f", 0.1054, 0.5559, 0.8467], ["O", "4f", 0.1702, 0.6262, 0.5038], ["O", "4f", 0.4185, 0.0549, 0.6825], ["O", "4f", 0.4495, 0.1416, 0.1647]], "relaxed_in": "r²SCAN", "starting_structure": "a guess, made by putting other elements into another crystal's structure, and relaxing or resizing it with learned potentials"}, "ground_state": {"method": "r²SCAN", "program": "dft", "energy_above_hull_meV_per_atom": 8, "magnetic_order": "ferromagnetic", "kind_of_order_is_decided_in_this_method": false}, "notes_on_the_results": {"notes": ["Electrons, whose edge lies at the zone-boundary point k = (0, 0, 0.5): 22.9 mₑ along b, 37.8 at 5° from c and 110 at 5° from the normal to the bc plane, with a harmonic mean of 37.9. Their density-of-states mass, that of one band with both spins which would hold as many carriers as all their valleys do, is 11.6 mₑ. At the edge's own wavevector, the next band of its spin lies 0.06 eV higher. Among the states within 0.1 eV of the edge, that vertical distance falls to zero. The other spin's edge lies about 3.77 eV higher.", "HSE06 puts the conduction bottom at Γ, so the electrons' masses may differ from these.", "The gap of these bands, 0.50 eV, is well under HSE06's, 3.38, so their edges may be other states than the real ones, or have other shapes.", "A check of the slopes at some points suggests that the interpolation makes the holes about 12% too heavy.", "The remaining notes are on the crystal's structure and ground state.", "Its Eu has a moment of about 6 μB, which marks it as trivalent, or nearly so. The real trivalent ion has no moment in its ground state, since its orbital moment, which is left out here, cancels its spin. r²SCAN also puts its one empty majority-spin 4f level at or just above the Fermi level, which closes any real gap or makes it far too narrow.", "The magnetic order is undecided, since the lowest states are too close to rank with confidence.", "The gap depends on the order: in r²SCAN and on the same k-points, another state, with opposed spins and no net moment, has a gap that is 0.06 eV wider."], "on_the_method": {"known_error": "We have no test on magnets or on bands as narrow as its electrons' and holes', whose masses depend strongly on the functional, and whose real carriers often hop as small polarons."}}, "run_times": {"this_property": ["r²SCAN single point with band energies, 7 runs (32 atoms, 96 k-points, spin-polarised): from 1.8 min (bands at 44 k-points) to 3.2 min (bands at 160 k-points) on 16 vCPUs (Intel Xeon), summing to 17 min.", "BoltzTraP2, band interpolation and Boltzmann transport (32 atoms, 14 bands, 294 irreducible k-points): 5 s on 4 vCPUs (AMD EPYC).", "Together these used 4.5 vCPU-hours."]}}